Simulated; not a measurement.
{"material": "amorphous Al₆₃Si₃₂B₅ oxynitride with 33% N", "nominal_atomic_percent": {"Al": 25.98, "B": 2.06, "N": 19.39, "O": 39.37, "Si": 13.2}, "how_its_cells_were_made": "The learned potential PET-MAD-S 1.6 cooled 6 melts of about 98 atoms (starting temperature 3900 to 4500 K) at 110 to 120 K/ps, with its pressure corrected to DFT's, to 45% of their starting temperature, and then to 300 K in a few ps. VASP, in r²SCAN+rVV10 without spin, then relaxed each glass's atoms and volume at 0 K. Springs kept the hot anions from pairing. So fast a quench leaves more disorder than a real glass has, and the composition may really crystallise or unmix.", "cell": "Number 6 of 6. One cell's values scatter about the glass's.", "atoms_in_the_cell": {"Al": 25, "B": 2, "N": 19, "O": 38, "Si": 13}, "structure": {"method": "A learned potential's quench, last relaxed in r²SCAN+rVV10 by our DFT code.", "cubic_cell_side_angstrom": 10.48, "positions_angstrom": {"Al": [[4.05, 9.62, 1.52], [2.42, 5.16, 0.48], [4.18, 6.7, 2.22], [0.28, 5.69, 9.56], [0.84, 2.44, 5.44], [2.59, 5.89, 8.11], [6.85, 5.54, 2.88], [9.31, 1.29, 0.17], [9.99, 9.24, 0.41], [3.07, 1.34, 3.51], [2.22, 8.41, 9.75], [0.33, 0.29, 8.03], [5.61, 4.44, 0.36], [5.68, 5.32, 7.13], [3.2, 0.09, 8.64], [10.38, 3.8, 1.64], [8.74, 2.72, 7.96], [3.69, 2.81, 9.96], [5.85, 8.13, 7.22], [3.62, 2.97, 7.17], [8.44, 3.58, 5.06], [1.3, 3.0, 9.18], [7.37, 1.11, 5.27], [10.18, 7.76, 3.16], [8.0, 6.57, 5.41]], "B": [[8.08, 5.29, 8.97], [1.94, 8.57, 6.9]], "N": [[3.09, 0.67, 1.83], [0.84, 4.17, 0.07], [10.16, 9.51, 3.91], [1.96, 6.58, 9.79], [8.97, 6.05, 9.82], [6.17, 8.11, 9.04], [5.89, 9.35, 1.15], [2.44, 1.44, 9.72], [6.51, 6.74, 6.38], [9.84, 7.73, 1.36], [6.57, 5.21, 9.19], [8.09, 2.06, 9.51], [2.89, 3.83, 8.58], [4.76, 4.04, 6.22], [1.75, 9.47, 8.1], [3.82, 9.36, 9.97], [6.67, 1.42, 1.36], [10.16, 3.81, 5.64], [8.64, 4.54, 7.84]], "O": [[9.83, 10.28, 9.41], [0.04, 2.13, 8.29], [7.31, 6.6, 1.57], [9.53, 6.47, 6.21], [2.36, 7.31, 7.06], [5.96, 0.34, 9.33], [8.09, 10.03, 5.7], [3.55, 8.25, 2.34], [5.23, 5.87, 3.26], [8.39, 7.74, 4.09], [5.75, 1.16, 5.65], [2.47, 2.97, 5.82], [0.27, 0.72, 6.24], [2.57, 5.82, 2.1], [9.01, 2.62, 1.6], [7.71, 2.39, 3.84], [0.77, 5.24, 7.85], [0.68, 6.54, 3.8], [1.02, 3.91, 3.0], [3.62, 0.18, 4.69], [3.89, 2.89, 3.69], [5.45, 2.79, 9.88], [2.78, 5.2, 4.59], [1.67, 9.09, 5.64], [9.34, 5.17, 1.93], [0.45, 1.42, 0.91], [3.79, 1.14, 7.3], [8.08, 2.32, 6.33], [7.41, 10.14, 3.35], [4.77, 9.37, 6.78], [4.45, 6.23, 8.24], [7.74, 5.07, 4.4], [1.33, 9.53, 0.44], [6.66, 4.01, 1.82], [8.64, 10.27, 1.06], [4.89, 6.27, 0.46], [3.83, 4.05, 0.68], [1.33, 1.19, 4.17]], "Si": [[9.96, 5.05, 6.81], [5.55, 9.35, 9.97], [6.6, 1.64, 10.08], [8.81, 6.43, 1.02], [4.5, 0.27, 6.0], [3.69, 3.91, 4.9], [7.5, 2.63, 2.2], [8.52, 9.36, 4.31], [0.79, 10.25, 4.93], [1.86, 0.66, 0.71], [7.13, 10.28, 1.75], [1.66, 5.36, 3.42], [5.58, 6.59, 9.47]]}}, "density": {"method": "The volume that VASP's r²SCAN+rVV10 gave after the learned potential's quench.", "known_error": "It was 4% from the measured density (root mean square) in 45 oxide glasses and dense films.", "g_per_cm3": 2.79}, "thermal_conductivity": {"method": "Calculated by the harmonic theory of Allen and Feldman, in r²SCAN+rVV10 without spin, by our plane-wave PAW DFT code. That relaxed the cell's atoms again at its volume, to 0.003 eV/Å, and found its force constants by perturbation theory, at 500 eV and Γ. They were interpolated to 4×4×4 wavevectors, with the long-ranged forces of the Born charges. A mode's diffusivity sums its couplings to the others by the heat flux, and we gave that sum's delta function a Gaussian's standard deviation of 1.7 meV, which is four spacings of the lower half of the modes. The modes have Bose–Einstein statistics, and the structure is frozen at every temperature. Anharmonicity, the long free paths of sound waves, any electrons' heat and a film's interfaces are left out.", "known_error": "It usually reads low, and it failed its check on films. For about 55 bulk oxide glasses at room temperature, it gave a median 0.8 of the measured value, and 0.65 to 1.1 for eight in ten. About a quarter of those were measured as diffusivities, which we multiplied by our own heat capacities. For 19 oxide and nitride films the median was 0.8 too, but that range was 0.5 to 1.6, and it predicted the changes between one laboratory's films no better than assuming none. In–Zn and In–Ga–Zn oxides read 0.45 to 0.75, and no oxide of Hf or Zr could be checked. Other temperatures are nearly unchecked, and the cold values can be much lower still, as Si₃N₄'s was at 100 K.", "at_300_k_w_per_m_k": 1.17, "along_x_y_and_z_at_300_k_w_per_m_k": [1.17, 1.27, 1.08], "by_temperature_w_per_m_k": {"100 K": 0.478, "150 K": 0.735, "200 K": 0.926, "250 K": 1.07, "300 K": 1.17, "400 K": 1.31, "500 K": 1.4, "600 K": 1.45}}, "dielectric_response": {"method": "Perturbation theory in r²SCAN+rVV10 by our DFT code, on a shifted 2×2×2 mesh, with the ions' part from the harmonic modes at Γ. One soft mode can dominate that part in a cell.", "known_error": "These weren't themselves checked against measurements. In 356 oxide cells both constants were a median 2% above those of a method in VASP, whose static constant erred by about 25% against measured oxides. That one was 1.6 to 1.8 times too high for five of nine films with much La or Zr, and only 0.4 to 0.6 of the four highest measured constants, those of Nb₂O₅, SrTa₂O₆, LaLuO₃ and a bismuth borate.", "electronic_dielectric_constant": 3.02, "static_dielectric_constant": 7.68, "mean_born_charges_e": {"Al": 2.68, "B": 2.15, "N": -2.16, "O": -1.86, "Si": 3.11}}, "run_times": ["r²SCAN+rVV10 relaxation, perturbation theory with a field and Allen–Feldman sums in our DFT code (97 atoms): 305 s on 16 vCPUs (AMD EPYC)."]}